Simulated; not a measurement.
{"formula": "BaLaMnSe3", "space_group": "Cmcm", "property": "electric field gradients and quadrupole couplings", "method": {"name": "r²SCAN+rVV10", "program": "dft", "known_error": "In our tests on 74 crystals, none a known magnet or with a U, 83 quadrupole couplings lay typically 10% from the measured ones, but small ones can be far off, and in four salts with nearly degenerate d orbitals Fe's Mössbauer splittings were mostly 1.6 to 3 times too large."}, "notes": ["The gradients are for atoms at rest. Vzz is the tensor's principal value of largest size. A coupling is the size of eQVzz/h, for the isotope's tabulated quadrupole moment Q (Stone, IAEA, INDC(NDS)-0833, 2021). A site's number counts its element's sites in the structure's order.", "The gradients are those of the magnetic state, whose order, uneven filling of the orbitals or slight distortion can give a site a gradient or an asymmetry that the structure's symmetry forbids. Where it makes a site's atoms differ, the largest is given. An NQR line leaves out the hyperfine field of that order, which would split it.", "The remaining notes are on the crystal's structure and ground state.", "Without a U, r²SCAN+rVV10 can turn an insulating sulfide or selenide with moments into a metal, as r²SCAN did GaV₄S₈ in our tests, though most such metals had no gap in HSE06 either.", "r²SCAN+rVV10 can give a metal moments that are too large, or that the real one lacks, and can choose the wrong order."], "caution": "Some of these results are doubtful; see the notes after them.", "values": {"sites": {"Ba": {"Vzz_1e21_V_per_m2": 3.42, "asymmetry": 0.95, "isotope": "137Ba", "quadrupole_coupling_size_MHz": 19.5, "highest_NQR_line_MHz": 11.1}, "La": {"Vzz_1e21_V_per_m2": 3.98, "asymmetry": 0.29, "isotope": "139La", "quadrupole_coupling_size_MHz": 19.8, "highest_NQR_line_MHz": 4.21}, "Mn": {"Vzz_1e21_V_per_m2": -3.86, "asymmetry": 0.31, "Vzz_axis": "along c", "isotope": "55Mn", "quadrupole_coupling_size_MHz": 30.8, "highest_NQR_line_MHz": 9.07}, "Se1": {"Vzz_1e21_V_per_m2": -8.74, "asymmetry": 0.92}, "Se2": {"Vzz_1e21_V_per_m2": 6.86, "asymmetry": 0.25}}}, "structure": {"cell": {"a": 4.288, "b": 14.13, "c": 11.225}, "sites": [["Ba", "4c", 0, 0.2576, 0.25], ["La", "4a", 0, 0, 0], ["Mn", "4c", 0, 0.533, 0.25], ["Se", "4c", 0, 0.9307, 0.25], ["Se", "8f", 0, 0.3587, 0.5735]], "relaxed_in": "r²SCAN+rVV10", "starting_structure": "a calculated one from the Open Quantum Materials Database"}, "ground_state": {"method": "r²SCAN+rVV10", "program": "dft", "energy_above_hull_meV_per_atom": 105, "magnetic_order": "ferromagnetic", "kind_of_order_is_decided_in_this_method": false}, "notes_on_the_results": {"notes": ["By Löwdin's projections, Mn's d orbitals hold 5.56 electrons, and dxy + dx²−y² − (dxz + dyz)/2 − dz² is −0.12, with z along the axis of Vzz. These counts move charge from anions to cations, so they compare only between sites with like neighbours, and to about 0.03 electron. A positive imbalance makes Vzz more positive, but uneven p orbitals, which aren't counted, often outweigh it.", "At Ba, La, Se1 and Se2, a coarser mesh of k-points may change the gradient by up to a quarter, or by 0.04 × 10²¹ V/m² where it is small.", "Where the asymmetry is near 1, Vzz's sign and axis say little.", "The remaining notes are on the crystal's structure and ground state.", "The magnetic order is undecided, since the lowest states are too close to rank with confidence."]}, "run_times": {"this_property": ["r²SCAN+rVV10 single point with electric field gradients, 2 runs (12 atoms, spin-polarised): 67 s (288 k-points) and 1.7 min (600 k-points) on 16 vCPUs (AMD EPYC).", "r²SCAN+rVV10 single point (12 atoms, 288 k-points, spin-polarised): 61 s on 16 vCPUs (AMD EPYC).", "Together these used 62 vCPU-minutes."]}}